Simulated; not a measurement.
{"property": "adsorption energy", "adsorbate": "CoCp(CO)2", "adsorbate_name": "dicarbonyl(cyclopentadienyl)cobalt", "adsorbate_formula": "C7H5CoO2", "surface": "α-quartz SiO₂(0001) with 9.7 geminal silanols per nm²", "series": ["Adsorption of compounds of Co on α-quartz SiO₂(0001) with 9.7 geminal silanols per nm², changing the ligands", "Adsorption of CoCp(CO)2 on hydroxylated SiO₂, changing its form and face"], "definition": "The energy of the slab with one adsorbate, less those of the relaxed clean slab and the free adsorbate, so that a negative one means binding. It has no zero-point, thermal or spin–orbit term.", "method": "Plane-wave PAW DFT, with a dipole correction and Gaussian smearing of 0.01 eV, extrapolated to none. r²SCAN+rVV10 relaxed the slabs at a cutoff of 570 eV with the Γ point. rev-vdW-DF2, RPBE-D3, HSE06-D3 and ωB97M-V are self-consistent single points on those structures, at 510 eV (570 for ωB97M-V). D3 is the dftd3 library's, with zero damping for RPBE and Becke–Johnson damping for HSE06. The free adsorbate is in a box, at Γ, relaxed from a conformer that the learned potential OrbMol chose. The DFT code's cutoffs are the middle of a smooth edge, and its single points have its search for lower electronic states. The slab's runs have no spin, and that with the adsorbate was tested for a magnetic state.", "slab": "The slab was cut from the bulk crystal, with five planes of Si. Its lowest layers are held at the bulk's places, and their cut bonds are capped with OH. Its top was annealed with the learned potential PET-MAD-S 1.6, and r²SCAN+rVV10 then chose among several forms. Its cell has 35 Si, 84 O and 28 H, and one adsorbate on one side, which is 0.70 per nm².", "search": "The learned potential PET-MAD with D3 and another learned potential proposed poses from 240 starts and 48 further moves. DFT took a few steps in 14 trials, and went on to relax 4. The search was for the whole molecule, and didn't look for its reactions, whose products may lie much lower. A further search with PET-MAD, from 80 more starts, let the molecule's ligands slip on its metal, and DFT's trials include its best whole poses. Starts were put in contact, so a barrier may lie between the gas and a structure here.", "known_errors": "Against 14 measured energies of small molecules on hydroxylated silica, r²SCAN+rVV10 failed our check. It missed them by 0.51 eV on average (95% of their mean), mostly binding too strongly, and changes between like cases by 0.30 eV (326%). The other methods' errors in the energies were 83% in rev-vdW-DF2, 78% in RPBE-D3, 101% in HSE06-D3 and 93% in ωB97M-V. All but one of those cases set a powder against the best site of a small patch of glass, which has deep hollows and strained Si. They leave out additions across a Si–O bond, by a rule made after the first results. On quartz, the one crystal, r²SCAN+rVV10's error was 5%. None of those adsorbates had Co. In 76 adsorptions of molecules on silicon and, less often, its oxide and nitride, mostly weak ones, the mean differences from our values corrected to CCSD(T) were 8% (0.05 eV) for r²SCAN+rVV10, 10% for rev-vdW-DF2, 12% for ωB97M-V, 15% for RPBE-D3 and 17% for HSE06-D3. In 70 random cases, two searches that were at least as thorough as this one differed by over 0.05 eV in five (by up to 1.2 eV, or about 50%), and in a sixth only one of them found a minimum with the molecule whole. So a lower structure is missed in a few per cent or more. In 25 cases, 1.3 to 2 times the area moved the energy by 0.02 eV on average (1%), and 0.19 at most. In 27 cases on nine crystalline faces, a slab half as thick again moved it by 0.01 eV on average (1%) and 0.08 at most, but on rutile TiO₂(110) the thickness moved it by up to 0.3 eV (12%).", "adsorption_energy_eV": {"r²SCAN+rVV10": -0.54, "rev-vdW-DF2": -0.41, "RPBE-D3": -0.45, "HSE06-D3": -0.48, "ωB97M-V": -0.54}, "agreement": "The 5 functionals agree on the sign. They span 0.13 eV, or 24% of r²SCAN+rVV10's value.", "log10_of_the_desorption_rate_per_s": {"about": "Only an estimate, which takes the binding energy for the barrier. Its prefactor of 1e16 per second is assumed, and could be off by two or three powers of ten. Each 0.1 eV of error in the energy is about another, and r²SCAN+rVV10 mostly binds too strongly, so the true rate is probably higher, and may lie outside the range. A reaction may come first.", "150 °C": {"r²SCAN+rVV10": 10, "range_over_the_functionals": [10, 11]}, "300 °C": {"r²SCAN+rVV10": 11, "range_over_the_functionals": [11, 12]}}, "in_r²SCAN+rVV10": {"geometry": {"about": "A bond here is a distance within 0.4 Å of the sum of two covalent radii, or 0.3 Å with H.", "binding": "No atom of it is within bonding distance of the surface, and it has no ordinary hydrogen bond.", "pair_that_comes_nearest_to_a_bond_ang": {"adsorbate Co to surface O": 3.4}, "height_of_its_lowest_O_over_the_outermost_O_ang": 2.09, "its_most_changed_bonds_free_and_adsorbed_ang": {"Co–C": [[2.052, 2.095], [2.092, 2.057], [2.063, 2.056], [1.716, 1.714]], "C–C": [[1.415, 1.44], [1.441, 1.419], [1.423, 1.405], [1.405, 1.42]]}, "largest_move_in_the_slab_but_for_H_ang": {"O": 0.18}, "shortest_distance_to_its_periodic_images_ang": 7.33}, "parts_of_the_energy_eV": {"straining_the_slab": 0.03, "straining_the_adsorbate": 0.01, "joining_the_two_in_those_shapes": -0.58}, "rVV10's_term_within_the_whole_eV": -0.36, "bader_charges_e": {"net_on_the_adsorbate's_atoms": 0.01}, "dipole_of_the_free_adsorbate_debye": 3.1, "shift_of_the_vacuum_level_on_adsorption_eV": -0.38, "structure": {"about": "In Å, from the slab's nearest atom, with z along the outward normal.", "cell_ang": [[12.878, 0.0, 0.0], [-6.439, 11.153, 0.0], [0.0, 0.0, 30.0]], "adsorbate": ["Co -3.62 2.16 3.01", "C -3.31 0.77 4.54", "C -3.40 0.13 3.25", "C -2.35 0.61 2.43", "C -1.65 1.59 3.18", "C -2.23 1.67 4.49", "H -3.97 0.61 5.37", "H -4.15 -0.59 2.96", "H -2.15 0.32 1.41", "H -0.82 2.18 2.82", "H -1.90 2.33 5.29", "C -5.29 2.19 2.61", "O -6.39 2.19 2.29", "C -3.38 3.78 2.49", "O -3.21 4.84 2.08"], "nearest_atoms_of_the_slab": ["H 0.00 0.00 0.00", "H -1.30 -1.96 0.11", "H -4.60 1.61 -0.02", "H -2.21 2.83 0.13", "O -1.26 3.03 0.13", "O -2.77 -0.15 -1.36", "O -4.95 -0.19 0.15", "O -0.34 -1.75 0.12", "O 0.39 0.89 -0.15", "H -0.95 4.81 0.04", "H -6.78 4.36 0.17", "O -4.17 2.43 -0.34", "O -5.83 4.57 0.15", "O -3.27 -2.31 -0.16", "Si -4.02 -1.06 -0.88", "H -5.91 -0.36 0.12", "H -3.12 7.61 0.18", "Si -0.34 2.13 -0.88", "H -5.52 6.38 0.04", "O -3.70 4.65 -1.39", "O -0.52 5.67 -0.18", "Si -4.94 3.73 -0.92", "O -2.17 7.83 0.13", "H -9.20 3.20 0.03", "O -5.12 7.25 -0.16", "O -7.36 1.47 -1.37", "O -9.53 1.44 0.13"]}}, "orbital_levels_from_the_vacuum_eV": {"about": "A thin slab's edges differ from a thick crystal's, and may be those of either face. An empty level within 1.2 eV of the vacuum is left out.", "r²SCAN+rVV10": {"clean_slab_over_the_whole_zone": {"highest_filled": -8.37, "lowest_empty": -1.91}, "free_adsorbate": {"highest_filled": -5.24, "lowest_empty": -2.22}, "with_the_adsorbate_on_the_mesh": {"highest_filled": -5.13, "lowest_empty": -2.15, "shares_of_those_on_the_adsorbate": [0.98, 0.99]}}, "HSE06": {"clean_slab_over_the_whole_zone": {"highest_filled": -9.29, "lowest_empty": -1.64}, "free_adsorbate": {"highest_filled": -5.78, "lowest_empty": -1.35}, "with_the_adsorbate_on_the_mesh": {"highest_filled": -5.65, "lowest_empty": -1.29, "shares_of_those_on_the_adsorbate": [0.98, 0.04]}}}, "runs_below": "They are those on the slab with its adsorbate, and any that ran out of memory. The references' had like inputs, and are left out with their warnings. The first steps were stopped after six on purpose, which the DFT code can call a failure.", "run_times": ["relaxations with a learned potential, and not DFT (162 atoms): 34 s on one shared H100.", "search for poses with the learned potential PET-MAD-S 1.6.0 and D3, 2 runs (162 atoms): 2,195 to 2,959 s each on 16 vCPUs (AMD EPYC).", "r²SCAN+rVV10 first steps from several poses in the DFT code, 4 runs (162 atoms): 199 to 471 s each on 8 vCPUs (AMD EPYC).", "r²SCAN+rVV10 relaxation, 6 runs (162 atoms): 239 to 389 s each on 8 vCPUs (AMD EPYC).", "r²SCAN+rVV10 single point, 2 runs (162 atoms): 411 to 445 s each on 8 vCPUs (AMD EPYC).", "rev-vdW-DF2 and RPBE single points (162 atoms): 43 s on 8 vCPUs (AMD EPYC).", "HSE06 single point (162 atoms): 21 s on one H200.", "ωB97M-V single point (162 atoms): 31 s on one H200."]}